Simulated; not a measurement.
{"formula": "C12H32Se2Si4", "space_group": "P-1", "property": "relaxed structure and formation energy", "method": {"name": "r²SCAN+rVV10", "program": "dft", "known_error": "On molecular and organic crystals with hydrogen in our tests, none with a Hubbard U, it put 14 formation energies 0.1 eV per atom below their measured enthalpies, and made volumes 5% too small, on average. Its competing phases and elements may have used any of our builds. Put on one zero, their energies agreed within 0.13 meV per atom in nine of ten, but about one magnetic run in fifty ended in another state."}, "notes": ["The hull is built from a list of measured and predicted phases of these elements, in the same method. Most of those were relaxed by a learned potential and then loosely by DFT, which in a few left the potential's cell as it was.", "The formation energy leaves out zero-point energy, which matters with so much hydrogen.", "The cohesive energy is relative to free atoms, and not to free molecules.", "An organic compound can lie far above the hull and still keep, since its bonds change only over high barriers.", "The groups are judged by their atoms' distances, and leave out bonds to metals.", "A label such as Si1 counts that element's sites, in the structure's order.", "Our list of phases has no other structure of this formula, so none was compared.", "In a crystal of molecules, the gap in r²SCAN+rVV10 was typically 35 to 45% narrower than by G₀W₀ in our tests."], "values": {"formation_energy_eV_per_atom": -0.16, "energy_above_hull_meV_per_atom": 115, "cohesive_energy_eV_per_atom": 4.0, "band_gap_eV": 3.71, "gap_is_direct": false, "least_direct_gap_eV": 3.89, "density_g_per_cm3": 1.48, "volume_Å3_per_atom": 10.04, "magnetic_order": "none", "covalent_groups_of_non_metals_per_formula_unit": {"C12H32Se2Si4": 1}, "dimensions_of_bonding": 0, "is_polar": false, "nearest_neighbours_Å": {"C–H": 1.09, "Si–C": 1.88, "C–Se": 1.96}, "neighbours": {"Si1 and Si2": "3 C at 1.88 to 1.89 Å and 1 Si at 2.35 Å [SiC₃, with angles of 108 and 109°]", "C1, C3, C5 and C6": "3 H at 1.09 Å and 1 Si at 1.88 Å", "C2 and C4": "2 H at 1.09 Å (109 to 110° apart), 1 Si at 1.89 Å and 1 Se at 1.96 Å (Si–C–Se 110 to 111°)", "H1, H2, H3, H4, H5, H6, H7, H8, H9, H10, H11, H12, H13, H14, H15 and H16": "1 C at 1.09 Å", "Se": "2 C at 1.96 Å (99° apart)"}, "lowest_mixture_of_other_formulas": [{"formula": "CH4", "space_group": "I-43m", "share_of_atoms": 0.8, "formation_energy_eV_per_atom": -0.258, "structure_is_from": "the Materials Project"}, {"formula": "SiC", "space_group": "P6_3mc", "share_of_atoms": 0.12, "formation_energy_eV_per_atom": -0.324, "structure_is_from": "the Materials Project"}, {"formula": "SiSe2", "space_group": "P2_1/c", "share_of_atoms": 0.06, "formation_energy_eV_per_atom": -0.504, "structure_is_by_analogy": true}, {"formula": "C", "share_of_atoms": 0.02}], "energy_above_that_mixture_meV_per_atom": 115}, "structure": {"cell": {"a": 6.082, "b": 7.926, "c": 11.332, "alpha": 103.24, "beta": 95.37, "gamma": 106.63}, "sites": [["Si", "2i", 0.1194, 0.3813, 0.2169], ["Si", "2i", 0.1561, 0.1433, 0.3005], ["C", "2i", 0.0097, 0.539, 0.3294], ["C", "2i", 0.099, 0.7155, 0.931], ["C", "2i", 0.1219, 0.9686, 0.6487], ["C", "2i", 0.2303, 0.9642, 0.1844], ["C", "2i", 0.397, 0.2373, 0.4378], ["C", "2i", 0.4056, 0.5167, 0.1853], ["H", "2i", 0.0135, 0.3519, 0.7096], ["H", "2i", 0.1089, 0.0851, 0.6157], ["H", "2i", 0.1583, 0.5331, 0.6504], ["H", "2i", 0.1324, 0.5999, 0.416], ["H", "2i", 0.1586, 0.8724, 0.5733], ["H", "2i", 0.1735, 0.6126, 0.9505], ["H", "2i", 0.2384, 0.8349, 0.9256], ["H", "2i", 0.2713, 0.018, 0.7233], ["H", "2i", 0.3115, 0.883, 0.2289], ["H", "2i", 0.3492, 0.0288, 0.1292], ["H", "2i", 0.3598, 0.3394, 0.5089], ["H", "2i", 0.3814, 0.6149, 0.1355], ["H", "2i", 0.4192, 0.1294, 0.4783], ["H", "2i", 0.4376, 0.697, 0.5879], ["H", "2i", 0.4902, 0.4303, 0.1297], ["H", "2i", 0.4731, 0.406, 0.7292], ["Se", "2i", 0.0498, 0.2002, 0.9311]], "relaxed_in": "r²SCAN+rVV10", "before_relaxation": {"source": "a measured one from the Crystallography Open Database", "space_group": "P-1", "cell": {"a": 6.229, "b": 8.057, "c": 11.489, "alpha": 103.89, "beta": 94.18, "gamma": 107.23}, "sites": [["Si", "2i", 0.1197, 0.3802, 0.2157], ["Si", "2i", 0.156, 0.1441, 0.2933], ["C", "2i", 0.0188, 0.5367, 0.3299], ["C", "2i", 0.0975, 0.7156, 0.9269], ["C", "2i", 0.116, 0.9681, 0.6562], ["C", "2i", 0.2309, 0.9713, 0.1755], ["C", "2i", 0.3893, 0.2341, 0.4278], ["C", "2i", 0.3984, 0.5132, 0.1818], ["H", "2i", 0.009, 0.366, 0.702], ["H", "2i", 0.119, 0.069, 0.632], ["H", "2i", 0.122, 0.528, 0.649], ["H", "2i", 0.123, 0.584, 0.407], ["H", "2i", 0.149, 0.886, 0.59], ["H", "2i", 0.162, 0.63, 0.9423], ["H", "2i", 0.217, 0.82, 0.9236], ["H", "2i", 0.259, 0.011, 0.7223], ["H", "2i", 0.304, 0.911, 0.2202], ["H", "2i", 0.321, 0.026, 0.127], ["H", "2i", 0.353, 0.319, 0.489], ["H", "2i", 0.388, 0.602, 0.141], ["H", "2i", 0.404, 0.135, 0.461], ["H", "2i", 0.465, 0.709, 0.597], ["H", "2i", 0.469, 0.437, 0.127], ["H", "2i", 0.498, 0.432, 0.749], ["Se", "2i", 0.0416, 0.2001, 0.933]]}}, "measured": ["Measured at 173 K: a = 6.229 Å, b = 8.057 Å, c = 11.489 Å, α = 103.89°, β = 94.18° and γ = 107.23° (Journal of the American Chemical Society, 2006; COD 4111084). The relaxed volume is 4.9% smaller. In the measured cell, the relaxed fractional coordinates put every atom but H within 0.13 Å of its measured place, and every H within 0.29 Å. A measured place of H is often rough, above all where it was found with X-rays, which hardly see H and put it too near the atom that it is bonded to."], "notes_on_the_results": {"notes": ["DFT reaches this structure both by itself and after a learned potential has taken the relaxation's first steps. No distortion of lower symmetry was looked for, except any that an order of spins or orbitals brings, so the crystal may be unstable against one.", "The strongest bonds, judged by their lengths, form separate Si₄C₁₂H₃₂Se₂ groups, and the shortest contact between those is H–H at 2.11 Å. Between atoms other than H it is C–C at 3.75 Å.", "The formation energy is relative to diamond Si, graphite, H₂ molecules and trigonal Se.", "The SiSe₂ in the mixture lies 15 meV per atom below a measured form, which is in space group Ibam (COD 2107125).", "No moments survive from a start with parallel spins.", "The band gap is indirect, from the zone-boundary point k = (0, 0.5, −0.5) to the zone-boundary point k = (0.5, 0, 0). The least direct gap lies at a point near k = (0.01, −0.28, 0.61). Here k is in the reciprocal axes of the conventional cell."]}, "run_times": {"relaxation_and_ground_state": ["The learned potential PET-MAD, first guess at the structure, which DFT may not use (50 atoms): 3.2 min on 4 vCPUs (AMD EPYC).", "r²SCAN+rVV10 single point, 2 runs (50 atoms, 24 k-points, spin-polarised): 11 to 12 s each on 16 vCPUs (AMD EPYC).", "r²SCAN+rVV10 relaxation, 3 runs (50 atoms): from 20 s (18 k-points, 9 steps) to 27 s (24 k-points, 11 steps) on 16 vCPUs (AMD EPYC), summing to 68 s.", "r²SCAN+rVV10 single point with band energies, 3 runs (50 atoms, 24 k-points): from 12 s (bands at 30 k-points) to 19 s (bands at 67 k-points) on 16 vCPUs (AMD EPYC), summing to 50 s.", "Together these used 50 vCPU-minutes."]}}